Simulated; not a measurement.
{"formula": "La2Mg4RuPt", "space_group": "Amm2", "property": "orbital make-up of the electronic states", "method": {"name": "r²SCAN, with Löwdin's projections of the states", "program": "our DFT code", "known_error": "In our tests on 61 crystals, our DFT code and VASP agreed within 0.05 eV on a centre and 1 point on a share nine times in ten, but another choice of orbitals often changes a share by 10 to 60% of itself, and typically moves a centre by 0.1 eV, or by 0.3 for an early metal's d and 0.7 for a metal's p."}, "notes": ["Our DFT code projects the states on free atoms' orbitals, made orthogonal by Löwdin's method, and our own script averages over energy, so counts and shares are approximate.", "A shell's centre is the mean energy of the middle 80% of its filled states, over all its element's atoms, and its marks are the means around their 10% and 90% points. Its count includes its share of the bonds, so a formally empty shell has one too.", "Energies are from the Fermi level, and states are counted down to −12 eV, or −17 for La 5d. A shell may have gaps between its marks, so its centre is a mean and needn't be a level. Weight in a distant band can pull a mark far out, and the centre too.", "Densities of states are of both spins, and are converged to about 5%, except beside narrow peaks and in dips. Those at the Fermi level are averaged over about 0.1 eV, so beside a steep edge they take in its tail.", "The d shell of La is wide enough to take in part of the neighbours' states, so its weight in the filled states and at the Fermi level can be too high.", "The f shell of La is empty in the free atom, so its count is mixed in from other states, and its weight in the filled states and at the Fermi level depends much on the projection.", "These states are calculated without spin–orbit coupling, which would split Pt 5d."], "caution": "Some of these results are doubtful; see the notes after them.", "values": {"filled_shells": {"La 5d": {"electrons_per_atom": 2.6, "centre_eV": -1.98, "lower_mark_eV": -4.0, "upper_mark_eV": -0.3}, "La 4f": {"electrons_per_atom": 0.2, "centre_eV": -1.57, "lower_mark_eV": -3.4, "upper_mark_eV": -0.2}, "Ru 4d": {"electrons_per_atom": 7.8, "centre_eV": -1.87, "lower_mark_eV": -2.8, "upper_mark_eV": -0.8}, "Pt 5d": {"electrons_per_atom": 9.2, "centre_eV": -3.47, "lower_mark_eV": -4.0, "upper_mark_eV": -2.5}}, "states_at_the_fermi_level_per_eV_per_atom": 0.64, "mean_states_per_eV_per_atom_in_ranges_from_the_fermi_level": {"−1.5 to 0 eV": 0.57, "−0.3 to 0 eV": 0.68, "0 to 0.3 eV": 0.66, "0 to 1.5 eV": 0.58}, "shares_at_the_fermi_level_percent": {"La 5d": 40, "Ru 4d": 13, "La 4f": 5, "Pt 5d": 3, "the rest": 40}, "states_at_the_fermi_level_per_eV_per_atom_of_its_element": {"La 5d": 1.01, "La 4f": 0.12, "Ru 4d": 0.64, "Pt 5d": 0.16}}, "structure": {"cell": {"a": 8.119, "b": 4.46, "c": 10.342}, "sites": [["La", "2a", 0, 0, 0], ["La", "2b", 0.5, 0, 0.1029], ["Mg", "4c", 0.1953, 0, 0.7019], ["Mg", "4c", 0.3015, 0, 0.383], ["Ru", "2a", 0, 0, 0.2312], ["Pt", "2b", 0.5, 0, 0.8222]], "relaxed_in": "r²SCAN", "starting_structure": "a calculated one from the Open Quantum Materials Database"}, "ground_state": {"method": "r²SCAN", "program": "our DFT code", "energy_above_hull_meV_per_atom": 18, "magnetic_order": "none"}, "notes_on_the_results": {"notes": ["Within 1.5 eV of the Fermi level the density of states, per eV and atom and averaged over about 0.1 eV, is highest (0.83) at −0.30 eV. Within 1.5 eV of the Fermi level it is lowest (0.30) at −1.30 eV.", "The rest of the states lies in shells that aren't named, such as most elements' outer s, or in no orbital, as between the atoms. At the Fermi level it is so large that the named shells are a poor description. Most metals' empty p shells aren't projected on, so their neighbours' counts and shares take in part of that weight.", "The remaining notes are on the crystal's structure and ground state.", "The crystal's relaxation moved far from the starting structure."]}, "run_times": {"this_property": ["Our DFT code, r²SCAN single point with density of states (8 atoms, 405 k-points, 2,048-point k-mesh for the density of states): 43 s on 16 vCPUs (AMD EPYC)."]}}